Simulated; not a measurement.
{"formula": "NaBrO3", "space_group": "P2_13", "property": "the elastic constants, and the bulk, shear and Young's moduli", "method": {"name": "small strains, starting from the crystal as relaxed in vdW-DF3-opt2", "program": "VASP 6.6.1", "run_in": "vdW-DF3-opt2", "as_run": ["VASP strained the relaxed crystal, in vdW-DF3-opt2."], "in_general": "The cell is strained slightly along each independent direction, its atoms are relaxed, and the elastic constants are read from the stresses, in the ground state's own method and magnetic order. The moduli are Hill's means for a dense polycrystal at 0 K. They say how a perfect crystal gives at first, and nothing of when it yields or breaks. Our DFT code, VASP or ABINIT gives the forces and stresses, and our own scripts fit the constants to them. Outside our DFT code they also relax the atoms, and they correct VASP's stress for its cutoff."}, "notes": ["VASP strained the relaxed crystal, in vdW-DF3-opt2."], "structure": {"cell": {"a": 6.658}, "sites": [["Na", "4a", 0.0774, 0.0774, 0.0774], ["Br", "4a", 0.4031, 0.4031, 0.4031], ["O", "12b", 0.0084, 0.2175, 0.4001]], "relaxed_in": "vdW-DF3-opt2", "starting_structure": "a measured one from the Crystallography Open Database"}, "values": {"bulk_modulus_in_GPa": 33, "shear_modulus_in_GPa": 20, "Young's_modulus_in_GPa": 49}, "notes_on_the_results": {"notes": ["Elastic constants in GPa (atoms relaxed under strains of about 1%): C₁₁ = 64.4, C₁₂ = 17.3, C₄₄ = 17.4.", "A polycrystal, by Hill's mean: bulk modulus 33.0 GPa, shear modulus 19.6 GPa, Young's modulus 49.1 GPa, Poisson's ratio 0.25."]}, "run_times": {"this_calculation": ["The learned potential PET-OMat, finite-difference Hessian to precondition DFT's relaxation, 3 runs (20 atoms): 10 to 12 s each on 4 vCPUs (AMD EPYC), summing to 32 s.", "VASP, vdW-DF3-opt2 relaxation in a fixed cell for the elastic constants, 3 runs (20 atoms, 54 k-points): from 80 s (2 steps) to 4.0 min (4 steps) on 32 vCPUs (AMD EPYC), summing to 8.2 min.", "Together these used 4.4 vCPU-hours."]}}